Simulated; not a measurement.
{"formula": "WMoSe4", "space_group": "Cmm2", "property": "infrared spectrum", "method": {"name": "r²SCAN+rVV10, from the harmonic vibrations at Γ and the Born charges, with the response to a field in r²SCAN", "program": "dft", "known_error": "In our tests of r²SCAN on 200 measured infrared and Raman lines of 41 crystals, half of the frequencies were within 1.6% and nine in ten within 7%, soft ones worst, but no intensity was compared with a measurement."}, "notes": ["By symmetry, the optical modes are 2A2, seen in Raman spectra alone; and 5A1 + 3B1 + 5B2, seen in both Raman and infrared spectra.", "Only a few kinds of bond are examined in naming a mode's motion, so it may also stretch others.", "The lines are at their harmonic, transverse frequencies. Stability away from Γ wasn't calculated. Intensities are areas, averaged over directions and for a mole of the formula as it's written. A relative one has the largest as 100, and is null where symmetry forbids the line. Brackets give the direction of the field that is absorbed. Only the main shares of the kinetic energy are given.", "The values leave out spin–orbit coupling."], "caution": "Some of these results are doubtful; see the notes after them.", "structure": {"cell": {"a": 3.311, "b": 13.329, "c": 5.713}, "sites": [["W", "2a", 0, 0, 0], ["Mo", "2b", 0, 0.5, 0.4978], ["Se", "4e", 0, 0.1247, 0.3323], ["Se", "4e", 0, 0.3756, 0.8327]], "relaxed_in": "r²SCAN+rVV10", "starting_structure": "a calculated one from the Open Quantum Materials Database"}, "values": {"infrared_active_lines": 13, "strongest_line_cm-1": 287, "its_intensity_km_per_mol": 44.2, "total_intensity_km_per_mol": 128, "highest_polar_longitudinal_frequency_cm-1": 343, "lines": [{"frequency_cm-1": 104, "symmetry": "B1 (∥ a)", "relative_intensity": 0, "raman_active": true, "kinetic_energy": "Se 60%, W 22%, Mo 18%"}, {"frequency_cm-1": 126, "symmetry": "B2 (∥ b)", "relative_intensity": 0, "raman_active": true, "kinetic_energy": "Se 57%, W 24%, Mo 19%"}, {"frequency_cm-1": 148, "symmetry": "A1 (∥ c)", "relative_intensity": 3, "raman_active": true, "kinetic_energy": "Se 44%, W 33%, Mo 23%"}, {"frequency_cm-1": 171, "symmetry": "B2 (∥ b)", "relative_intensity": 0, "raman_active": true, "kinetic_energy": "Se 100%"}, {"frequency_cm-1": 174, "symmetry": "A2", "relative_intensity": null, "raman_active": true, "kinetic_energy": "Se 100%"}, {"frequency_cm-1": 192, "symmetry": "A2", "relative_intensity": null, "raman_active": true, "kinetic_energy": "Se 100%"}, {"frequency_cm-1": 206, "symmetry": "B2 (∥ b)", "relative_intensity": 0, "raman_active": true, "kinetic_energy": "Se 99%"}, {"frequency_cm-1": 227, "symmetry": "A1 (∥ c)", "relative_intensity": 1, "raman_active": true, "kinetic_energy": "Se 99%"}, {"frequency_cm-1": 242, "symmetry": "B1 (∥ a)", "relative_intensity": 23, "raman_active": true, "kinetic_energy": "Se 52%, W 47%", "motion": "stretches W–Se"}, {"frequency_cm-1": 251, "symmetry": "A1 (∥ c)", "relative_intensity": 0, "raman_active": true, "kinetic_energy": "Se 100%", "motion": "stretches W–Se"}, {"frequency_cm-1": 258, "symmetry": "A1 (∥ c)", "relative_intensity": 48, "raman_active": true, "kinetic_energy": "Se 62%, W 35%", "motion": "stretches W–Se"}, {"frequency_cm-1": 268, "symmetry": "B2 (∥ b)", "relative_intensity": 0, "raman_active": true, "kinetic_energy": "Se 52%, W 38%", "motion": "stretches W–Se"}, {"frequency_cm-1": 287, "symmetry": "B1 (∥ a)", "relative_intensity": 100, "raman_active": true, "kinetic_energy": "Mo 66%, Se 34%", "motion": "stretches Mo–Se"}, {"frequency_cm-1": 293, "symmetry": "A1 (∥ c)", "relative_intensity": 86, "raman_active": true, "kinetic_energy": "Mo 58%, Se 42%", "motion": "stretches Mo–Se"}, {"frequency_cm-1": 341, "symmetry": "B2 (∥ b)", "relative_intensity": 28, "raman_active": true, "kinetic_energy": "Mo 55%, Se 39%", "motion": "stretches Mo–Se"}]}, "ground_state": {"method": "r²SCAN+rVV10", "program": "dft", "energy_above_hull_meV_per_atom": 6, "magnetic_order": "none"}, "notes_on_the_results": {"notes": ["The second strongest line, at 293 cm⁻¹, is 86% as strong as the strongest, so a small error could make them change places.", "The Born charges, as means over directions and each element's atoms, are −0.71 for W, −1.46 for Mo and 0.54 for Se. A line's dipole needn't follow from the mean Born charges, since their principal values run from −0.99 to −0.41 for W and from −1.90 to −0.82 for Mo.", "In this method a strain lowers the structure's energy, so it is mechanically unstable, and these values are for it undistorted.", "The remaining notes are on the crystal's structure and ground state.", "Another structure of this formula, one from the Materials Project in space group P-6m2, lies 5 meV per atom below the crystal.", "At its size, the gap in r²SCAN+rVV10 is typically 20 to 40% too narrow, by our tests, and can be under half the real one."]}, "run_times": {"this_property": ["r²SCAN+rVV10 finite-difference Γ-point phonons with their ground state (6 atoms, 144 k-points): 41 s on 16 vCPUs (AMD EPYC).", "r²SCAN DFPT permittivity and Born charges with their ground state (6 atoms, 144 k-points, further k-points of its own for the field's response): 24 s on 16 vCPUs (AMD EPYC).", "Together these used 17 vCPU-minutes."]}}